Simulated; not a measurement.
{"formula": "CuTe2", "space_group": "Pa-3", "property": "phonon-limited electrical resistivity", "method": {"name": "Harmonic phonons and their coupling to the electrons by linear response in r²SCAN, without spin–orbit coupling, and then the Boltzmann equation, whose result our own script scales to the converged plasma energy", "program": "dft", "known_error": "In our tests it gave 0.35 to 1.6 times the measured resistivities of 37 compounds, and typically 0.85 times."}, "notes": ["The mesh of phonons stands for a supercell 11 Å wide. The electrons' smearing of 0.4 eV, with which the phonons were calculated, can hide a weak charge-density wave. For the sums over the Fermi surface, the phonons and their coupling were interpolated onto a much denser mesh.", "The wire is a square one along an edge of the cubic cell, whose walls scatter every electron diffusely. Wires in other directions may differ: in our two tests on cubic metals, they gave up to 7% more in NiAl, and about twice as much in ReO₃.", "In our tests on 20 superconductors, λ in r²SCAN was typically 1.5 times the value inferred from experiment.", "The remaining notes are on the crystal's structure and ground state.", "A real form can lie above another if it is made at high pressure or temperature. DFT can also misrank two forms, as r²SCAN puts rutile above anatase, and hcp Co above bcc."], "caution": "Some of these results are doubtful; see the notes after them.", "structure": {"cell": {"a": 6.638}, "sites": [["Cu", "4a", 0, 0, 0], ["Te", "8c", 0.3792, 0.3792, 0.3792]], "relaxed_in": "r²SCAN", "starting_structure": "a calculated one from the Materials Project"}, "values": {"resistivity_300K_microohm_cm": 72, "resistivity_rise_300K_percent_per_K": 0.34, "resistivity_77K_microohm_cm": 16, "resistivity_of_8nm_wire_along_best_of_three_axes_300K_microohm_cm": 94, "current_weighted_mean_free_path_300K_nm": 3.3, "drude_lifetime_300K_fs": 6.2, "electronic_thermal_conductivity_by_wiedemann_franz_300K_W_per_m_K": 10, "plasma_energy_eV": 3.3, "root_mean_square_fermi_speed_1e6_m_per_s": 0.42, "states_of_both_spins_at_fermi_level_per_eV_per_atom": 0.57, "electron_phonon_coupling_lambda": 0.61, "transport_electron_phonon_coupling": 0.65, "phonon_energy_below_which_half_of_the_transport_coupling_lies_meV": 8.3, "phonon_energy_below_which_half_of_the_resistivity_at_77K_lies_meV": 7.9}, "measured": ["Measured: electron–phonon coupling constant 0.5 (by McMillan's formula, from Tc and the Debye temperature)."], "ground_state": {"method": "r²SCAN", "program": "dft", "energy_above_hull_meV_per_atom": 56, "magnetic_order": "none"}, "notes_on_the_results": {"notes": ["In μΩ cm, the resistivity is 1207 times the transport coupling, λ_tr, over the square of the plasma energy in eV, times 0.99 for how fully 300 K excites the phonons, and times 1.02 for the rest: the current favours the states that scatter least, and the bands change within kT of the Fermi level. The rise with temperature and the value at 77 K are by Ziman's formula, which at 77 K lay 10 to 80% above the full Boltzmann equation in our tests.", "The mean free path isn't scaled to the converged plasma energy, and its convergence with the mesh for the Fermi surface wasn't checked. With an eighth of the points on the mesh for the Fermi surface, the resistivity comes out 3% lower, and the wire's differs by 3%. The full mesh's density of states is within 3% of the converged one. The phonons' own mesh wasn't refined. At q = (0.5, 0, 0) and q = (0.5, 0.5, 0.5) in the reciprocal axes of the cell that is given, where a distortion would double the primitive cell, the phonons are merely interpolated, so an instability there could be missed.", "The remaining notes are on the crystal's structure and ground state.", "Another structure of this formula, one built by analogy with a form of AuTe₂, in space group P2/c, lies 20 meV per atom below the crystal."]}, "run_times": {"this_property": ["r²SCAN single point, 2 runs (12 atoms): 5 s (32 k-points) and 18 s (432 k-points) on 4 vCPUs (AMD EPYC).", "r²SCAN relaxation (12 atoms, 128 k-points, 2 steps): 6 s on 16 vCPUs (AMD EPYC).", "r²SCAN DFPT electron–phonon coupling with its ground state, Boltzmann resistivity and Eliashberg equations (12 atoms, 108 k-points, 4-point q-mesh, 2,048-point fine k- and q-mesh): 31 min on 60 vCPUs (Intel Xeon).", "Together these used 31 vCPU-hours."]}}